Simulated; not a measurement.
{"formula": "Ca2CuScO3Se", "space_group": "P4/nmm", "property": "dielectric response", "method": {"name": "r²SCAN perturbation theory, at 0 K", "program": "dft", "known_error": "In our tests against measurements, in r²SCAN, electronic permittivities over 5, in transition metals' compounds, were typically 16% too high (12 crystals)."}, "notes": ["Our six compounds of Cu had electronic permittivities 15 to 38% too high.", "The indices and the reflectance, at normal incidence, hold well below the gap and above the vibrations, and the polarisability is by Clausius and Mossotti's relation. A single permittivity is a mean over directions, and the single index and the reflectance follow from the mean electronic permittivity. The principal indices are listed lowest first, and the birefringence is their spread.", "Tensors have x along a and y in the plane of a and b, and a Born tensor is that of the atom at its site's listed position, with a row for each direction of the field. An element's sites are numbered in the structure's order.", "The listed frequencies are harmonic, at Γ and transverse, with each degenerate set given once, and a negative one is imaginary. Stability away from Γ wasn't calculated.", "The remaining notes are on the crystal's structure and ground state.", "r²SCAN puts Cu's and Ag's filled d levels too high, so such a compound's gap is typically 0.8 to 1.5 eV too narrow, and can close."], "values": {"static_permittivity": null, "electronic_permittivity": 5.22, "ionic_permittivity": null, "refractive_index": 2.28, "principal_refractive_indices": [2.209, 2.322, 2.322], "birefringence": 0.113, "reflectance_below_the_gap": 0.153, "electronic_polarisability_Å3_per_formula_unit": 16.8, "static_permittivity_tensor": null, "electronic_permittivity_tensor": [[5.39, 0, 0], [0, 5.39, 0], [0, 0, 4.88]], "born_charges_e": [{"site": "Ca1", "mean": 2.62, "tensor": [[2.68, 0, 0], [0, 2.68, 0], [0, 0, 2.49]]}, {"site": "Ca2", "mean": 2.64, "tensor": [[2.24, 0, 0], [0, 2.24, 0], [0, 0, 3.45]]}, {"site": "Cu", "mean": 0.82, "tensor": [[1.01, 0, 0], [0, 1.01, 0], [0, 0, 0.44]]}, {"site": "Sc", "mean": 3.96, "tensor": [[3.92, 0, 0], [0, 3.92, 0], [0, 0, 4.05]]}, {"site": "O1", "mean": -2.6, "tensor": [[-1.78, 0, 0], [0, -1.78, 0], [0, 0, -4.24]]}, {"site": "O2", "mean": -2.73, "tensor": [[-2.09, 0, 0], [0, -3.8, 0], [0, 0, -2.31]]}, {"site": "Se", "mean": -1.97, "tensor": [[-2.18, 0, 0], [0, -2.18, 0], [0, 0, -1.57]]}], "infrared_active_frequencies_cm-1": [-113, 58, 88, 119, 145, 147, 212, 234, 244, 313, 400, 612, 687], "permittivity_that_each_adds": null, "other_optical_frequencies_cm-1": [-83, 37, 82, 95, 135, 160, 193, 196, 210, 210, 227, 231, 316, 317, 461, 612, 686], "highest_polar_longitudinal_frequency_cm-1": 775}, "structure": {"origin_choice": 2, "cell": {"a": 3.996, "c": 15.088}, "sites": [["Ca", "2c", 0.25, 0.25, 0.1944], ["Ca", "2c", 0.25, 0.25, 0.4166], ["Cu", "2a", 0.75, 0.25, 0], ["Sc", "2c", 0.25, 0.25, 0.6918], ["O", "2c", 0.25, 0.25, 0.5609], ["O", "4f", 0.75, 0.25, 0.2868], ["Se", "2c", 0.25, 0.25, 0.9002]], "relaxed_in": "r²SCAN", "starting_structure": "a calculated one from the Open Quantum Materials Database"}, "ground_state": {"method": "r²SCAN", "program": "dft", "energy_above_hull_meV_per_atom": 87, "magnetic_order": "none"}, "notes_on_the_results": {"notes": ["The static permittivity is too unsure to count as a result. A vibration at Γ is imaginary, at 113i cm⁻¹, so in r²SCAN the crystal would distort, unless zero-point motion or heat holds it. The ions' response holds only at a minimum. Moving the atoms along the vibration at 113i cm⁻¹ would lower the space group to Aem2 or Pmn2_1, or further, depending on how its components are combined. From the electrons and the real vibrations alone, the static permittivity would be 13.3 in the plane of a and b and 18.2 along c, with a mean of 14.9. That leaves out a polar vibration that came out imaginary or at zero, so a real crystal's value may be far higher for a field along that vibration's dipole.", "The lowest optical vibration's kinetic energy is 50% Ca and 49% O, and the highest one's 86% O.", "By site, the lowest vibration's kinetic energy is 50% Ca2 and 48% O1.", "The structure's symmetry forbids piezoelectricity."]}, "run_times": {"this_property": ["r²SCAN DFPT Γ-point phonons, permittivity and Born charges with their ground state (16 atoms, 64 k-points, further k-points of its own for the field's response): 96 s on 16 vCPUs (Intel Xeon)."]}}